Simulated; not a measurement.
{"formula": "AgPuSe2", "space_group": "P-42_1m", "property": "Bader charges", "method": {"name": "r²SCAN+rVV10, with Bader's analysis of the density", "program": "our DFT code", "known_error": "In our tests on over 100 crystals, our DFT code's and VASP's mean charges of an element differed by 0.01 e in the median, and by about 0.3 e at most, in perchlorates, where our DFT code's match a calculation with all the electrons."}, "notes": ["A Bader charge is not an oxidation state: in a salt it's usually smaller, and in an alloy it also counts how the atoms share the space.", "Our own script averages the atoms' charges, and gives any maximum of the density on a bond between two like atoms of a non-metal or metalloid to those atoms.", "The values leave out spin–orbit coupling.", "The remaining notes are on the crystal's structure and ground state.", "A partly filled 5f shell has several states in r²SCAN, and a calculation can end in one that is up to 0.1 eV per atom above the lowest, with another gap and another ranking of the magnetic orders.", "r²SCAN puts the filled 5f levels of plutonium too high and the empty ones too low, so the real gap may be much wider than r²SCAN's.", "The ground state's two gaps alone don't show whether spin–orbit coupling has inverted the bands.", "With spin–orbit coupling a gap in r²SCAN+rVV10 is usually too narrow, unless the bands are inverted, so it needn't be nearer the real one than the gap without.", "r²SCAN+rVV10 can choose the wrong magnetic order, or give one to a crystal that really has none."], "caution": "The crystal's structure or ground state is in some doubt; see the notes after the results.", "structure": {"cell": {"a": 6.842, "c": 4.349}, "sites": [["Ag", "2a", 0, 0, 0], ["Pu", "2c", 0, 0.5, 0.2227], ["Se", "4e", 0.2012, 0.7012, 0.73]], "relaxed_in": "r²SCAN+rVV10", "starting_structure": "a calculated one from the Alexandria database"}, "values": {"mean_charges_e": {"Ag": 0.27, "Pu": 1.72, "Se": -1.0}, "mean_basin_volumes_Å3": {"Ag": 21.8, "Pu": 20.9, "Se": 29.5}}, "ground_state": {"method": "r²SCAN+rVV10", "program": "our DFT code", "energy_above_hull_meV_per_atom": 14, "magnetic_order": "ferromagnetic", "kind_of_order_is_decided_in_this_method": false}, "notes_on_the_results": {"notes": ["The remaining notes are on the crystal's structure and ground state.", "The ground state's moments on plutonium are the spins alone, without the orbital moments that spin–orbit coupling brings. The real moments on plutonium, and their order, may be quite different, or they may vanish.", "A distortion to a lower symmetry strains the crystal by up to 0.4% and shifts atoms by up to 0.01 Å, which is averaged out in the structure that is given."]}, "run_times": {"this_property": ["Our DFT code, r²SCAN+rVV10 single point with Bader charges (16 atoms, 216 k-points, spin-polarised): 14 min on 16 vCPUs (Intel Xeon)."]}}